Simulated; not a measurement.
{"formula": "SiSb2", "space_group": "Pbam", "property": "relaxed structure and formation energy", "method": {"name": "r²SCAN+rVV10", "program": "dft", "known_error": "On layered crystals in our tests, it missed measured formation enthalpies by 0.08 eV per atom and volumes by 1.9% on average. Its competing phases and elements may have used any of our builds. Put on one zero, their energies agreed within 0.13 meV per atom in nine of ten, but about one magnetic run in fifty ended in another state."}, "notes": ["The values with spin–orbit coupling rest on a further run, with no atom moved. All the others leave it out.", "The hull is built from a list of measured and predicted phases of these elements, in the same method. Most of those were relaxed by a learned potential and then loosely by DFT, which in a few left the potential's cell as it was.", "A label such as Si1 counts that element's sites, in the structure's order.", "Our list of phases has no other structure of this formula, so none was compared.", "Without spin–orbit coupling, a narrow gap in r²SCAN+rVV10 of a compound of Sb, Te, Hg or Tl can be too wide as well as too narrow."], "caution": "Some of these results are doubtful; see the notes after them.", "values": {"formation_energy_eV_per_atom": 0.102, "energy_above_hull_meV_per_atom": 102, "cohesive_energy_eV_per_atom": 3.37, "band_gap_eV": 0.59, "gap_is_direct": false, "least_direct_gap_eV": 0.7, "density_g_per_cm3": 5.1, "volume_Å3_per_atom": 29.46, "magnetic_order": "none", "formation_energy_with_spin_orbit_eV_per_atom": 0.104, "band_gap_with_spin_orbit_eV": 0.58, "least_direct_gap_with_spin_orbit_eV": 0.7, "dimensions_of_bonding": 2, "is_polar": false, "nearest_neighbours_Å": {"Si–Sb": 2.57}, "neighbours": {"Si1": "4 Sb (1 at 2.57, 1 at 2.60 and 2 at 2.61 Å) [tetrahedron, angles 102 to 112°]", "Si2": "4 Sb (1 at 2.61, 2 at 2.62 and 1 at 2.65 Å) [tetrahedron, angles 101 to 120°]", "Sb1": "3 Si (1 at 2.57 and 2 at 2.62 Å) [trigonal pyramid]", "Sb2": "1 Si at 2.60 Å and 2 Sb at 2.85 Å", "Sb3": "3 Si at 2.61 Å [trigonal pyramid]", "Sb4": "1 Si at 2.65 Å and 2 Sb at 2.85 Å"}, "shortest_distances_of_other_pairs_Å": {"Si–Si": 3.71}, "lowest_mixture_of_other_formulas": [{"formula": "Sb", "share_of_atoms": 0.667}, {"formula": "Si", "share_of_atoms": 0.333}], "energy_above_that_mixture_meV_per_atom": 102}, "structure": {"cell": {"a": 10.831, "b": 16.053, "c": 4.067}, "sites": [["Si", "4g", 0.0897, 0.1381, 0], ["Si", "4h", 0.1898, 0.7615, 0.5], ["Sb", "4g", 0.1633, 0.2903, 0], ["Sb", "4g", 0.2727, 0.0331, 0], ["Sb", "4h", 0.0533, 0.8957, 0.5], ["Sb", "4h", 0.0849, 0.6127, 0.5]], "relaxed_in": "r²SCAN+rVV10", "before_relaxation": {"source": "a guess, made by putting other elements into another crystal's structure, and relaxing or resizing it with learned potentials", "space_group": "Pbam", "cell": {"a": 11.3, "b": 17.075, "c": 4.04}, "sites": [["Si", "4g", 0.0786, 0.1532, 0], ["Si", "4h", 0.2022, 0.7632, 0.5], ["Sb", "4g", 0.1584, 0.2952, 0], ["Sb", "4g", 0.2487, 0.0508, 0], ["Sb", "4h", 0.0574, 0.8827, 0.5], ["Sb", "4h", 0.1084, 0.622, 0.5]]}}, "notes_on_the_results": {"notes": ["DFT reaches this structure both by itself and after a learned potential has taken the relaxation's first steps. No distortion of lower symmetry was looked for, except any that an order of spins or orbitals brings, so the crystal may be unstable against one.", "With a gap as narrow as this crystal's, r²SCAN+rVV10 can put the wrong valley lowest, as it does in Ge.", "The strongest bonds, judged by their lengths, form layers, and the shortest contact between those is Sb–Sb at 3.54 Å.", "The formation energy is relative to diamond Si and rhombohedral Sb.", "No moments survive from a start with parallel spins.", "The band gap is indirect, from Γ to a point near k = (0, 0, 0.37). The least direct gap lies at Γ. Here k is in the reciprocal axes of the conventional cell."]}, "run_times": {"relaxation_and_ground_state": ["The learned potential PET-MAD, first guess at the structure, which DFT may not use (24 atoms): 13 s on 4 vCPUs (Intel Xeon).", "r²SCAN+rVV10 single point, 3 runs (24 atoms): from 25 s (20 k-points) to 41 s (12 k-points, spin-polarised) on 4 vCPUs (Intel Xeon), summing to 1.8 min.", "r²SCAN+rVV10 relaxation, 4 runs (24 atoms): from 11 s (60 k-points, 2 steps) to 44 s (36 k-points, 10 steps) on 16 vCPUs, summing to 94 s.", "r²SCAN+rVV10 single point with band energies, 3 runs (24 atoms, 32 k-points): from 12 s (bands at 14 k-points) to 28 s (bands at 74 k-points) on 16 vCPUs, summing to 66 s.", "r²SCAN+rVV10+SOC single point with band energies (24 atoms, 20 k-points, bands at 14 k-points): 33 s on 16 vCPUs (AMD EPYC).", "Together these used 59 vCPU-minutes."]}}